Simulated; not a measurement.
{"formula": "Ca2Pt2In", "space_group": "Immm", "property": "plasma frequency and Fermi velocity", "method": {"name": "r²SCAN", "program": "The DFT code and BoltzTraP2 26.3.1", "known_error": "In our tests on 28 metals, its plasma frequencies missed the measured ones by 13% in the median and were mostly too high, most of all in the magnets Fe and FeSn, at 1.7 and 2.6 times the measured."}, "notes": ["BoltzTraP2 interpolated the bands from 2158 irreducible k-points. The sums over the Fermi surface are at 300 K, without spin–orbit coupling. The plasma frequency is Drude's, unscreened. All electrons are taken to have one mean free path λ, which isn't calculated. Correlations that make electrons heavier are left out."], "structure": {"cell": {"a": 4.446, "b": 5.838, "c": 8.683}, "sites": [["Ca", "4i", 0, 0, 0.3013], ["Pt", "4g", 0, 0.2688, 0], ["In", "2b", 0, 0.5, 0.5]], "relaxed_in": "r²SCAN", "starting_structure": "a calculated one from the Alexandria database"}, "values": {"plasma_frequency_eV": 4.89, "rms_fermi_velocity_1e5_m_per_s": 7.04, "resistivity_times_mean_free_path_1e-16_ohm_m2": 15.2, "lowest_plasma_frequency_eV": 3.66, "highest_plasma_frequency_eV": 6.4, "resistivity_times_mean_free_path_along_best_axis_1e-16_ohm_m2": 9.32, "resistivity_times_mean_free_path_along_worst_axis_1e-16_ohm_m2": 25.2}, "ground_state": {"method": "r²SCAN", "program": "dft", "energy_above_hull_meV_per_atom": 21, "magnetic_order": "none"}, "notes_on_the_results": {"notes": ["The plasma frequency is 6.40 eV along a, 4.15 along c and 3.66 along b, with a root mean square of 4.89. On their own k-mesh, these sums have 0.42 states per eV and atom at the Fermi level.", "The resistivity times λ is 9.32 × 10⁻¹⁶ Ω m² along a, 19.6 along c and 25.2 along b, with a harmonic mean of 15.2.", "The remaining notes are on the crystal's structure and ground state.", "The crystal lies 21 meV per atom above another structure of this formula, one from the Materials Project in space group C2/c."]}, "run_times": {"this_property": ["r²SCAN single point with band energies, 2 runs (5 atoms, 576 k-points): 23 s (bands at 298 k-points) and 29 s (bands at 136 k-points) on 4 vCPUs (Intel Xeon).", "r²SCAN single point with band energies, 5 runs (5 atoms, 576 k-points): from 10 s to 33 s (both of those: bands at 320 k-points) on 16 vCPUs (Intel Xeon), summing to 96 s.", "BoltzTraP2, band interpolation and Boltzmann transport, 4 runs (5 atoms, 3 bands): from 7 s (136 irreducible k-points) to 24 s (2,158 irreducible k-points) on 4 vCPUs (Intel Xeon), summing to 47 s.", "Together these used 32 vCPU-minutes."]}}